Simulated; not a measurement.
{"formula": "Sn4I7Br", "space_group": "P3m1", "property": "spin–orbit splittings at the band edges", "method": {"name": "r²SCAN with spin–orbit coupling", "program": "dft", "known_error": "In our tests on 11 semiconductors with no atom heavier than tellurium, r²SCAN's split-off energies were typically 5% under the measured ones (in Carrier and Wei, arXiv:cond-mat/0403409), while its gaps are usually too narrow, and its spin splittings have had only one test against measurement (Sakano et al., arXiv:1205.3005)."}, "notes": ["The bands, and so the gap, were made self-consistent with spin–orbit coupling, with no atom moved.", "Coordinates of k are in the reciprocal axes of the conventional cell.", "The remaining notes are on the crystal's structure and ground state.", "The gap of a halide in r²SCAN+rVV10 is typically 25 to 35% too narrow, by our tests.", "With spin–orbit coupling a gap in r²SCAN+rVV10 is usually too narrow, so it needn't be nearer the real one than the gap without."], "values": {"r²SCAN_gap_without_the_coupling_eV": 1.85, "r²SCAN_gap_with_the_coupling_eV": 1.67, "valence_top_at": "Γ", "conduction_bottom_at": "near k = (0.01, 0.01, 0)", "valence_spin_splitting_meV": 0, "valence_spin_splitting_coefficient_α_eV_Å": "under 0.05", "conduction_spin_splitting_meV": 30, "conduction_spin_splitting_coefficient_α_eV_Å": 0.52}, "structure": {"cell": {"a": 4.456, "c": 27.732}, "sites": [["Sn", "1a", 0, 0, 0], ["Sn", "1a", 0, 0, 0.2549], ["Sn", "1b", "1/3", "2/3", 0.4909], ["Sn", "1b", "1/3", "2/3", 0.7452], ["I", "1a", 0, 0, 0.5585], ["I", "1a", 0, 0, 0.8128], ["I", "1b", "1/3", "2/3", 0.0676], ["I", "1c", "2/3", "1/3", 0.187], ["I", "1c", "2/3", "1/3", 0.4236], ["I", "1c", "2/3", "1/3", 0.6778], ["I", "1c", "2/3", "1/3", 0.9326], ["Br", "1b", "1/3", "2/3", 0.3112]], "relaxed_in": "r²SCAN+rVV10", "starting_structure": "a guess, made by putting other elements into another crystal's structure, and relaxing or resizing it with learned potentials"}, "ground_state": {"method": "r²SCAN+rVV10", "program": "dft", "energy_above_hull_meV_per_atom": 10, "magnetic_order": "none"}, "notes_on_the_results": {"notes": ["Without the coupling, neither edge is a threefold level that lies clear of the other bands, so no split-off energy is given.", "Spins at the valence edge: the band's two branches lie within 1 meV of each other. Near Γ they have no splitting that is linear in k, or one with a coefficient under 0.05 eV Å. The fit gives about 0.006, which is too small to be resolved here.", "Spins at the conduction edge: the band's two branches lie 30 meV apart. The edge lies 0.029 Å⁻¹ from Γ, where time reversal makes them meet, and 4.8 meV lower than the band there. Near Γ they part by 2αk, with a linear coefficient α of 0.52 eV Å across [0 0 1] and next to nothing along it. The spins circle round the point at right angles to k, in Rashba's pattern. Their component along any one axis makes up at most 50% of their squared length, with each direction of k weighted by its splitting squared. Rashba's pattern makes up 100% of the spins' squared length, with the same weights."]}, "run_times": {"this_property": ["r²SCAN single point, 2 runs (12 atoms): 16 s (25 k-points) and 42 s (144 k-points) on 4 vCPUs (Intel Xeon).", "r²SCAN single point with band energies, 2 runs (12 atoms, 25 k-points): 23 s (bands at 6 k-points) and 51 s (bands at 26 k-points) on 4 vCPUs (Intel Xeon).", "r²SCAN+SOC single point with band energies (12 atoms, 25 k-points, with a search for the band edges over many further k-points): 94 s on 16 vCPUs (Intel Xeon).", "Together these used 34 vCPU-minutes."]}}